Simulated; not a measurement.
{"formula": "AlOCl", "space_group": "Pca2_1", "property": "lattice thermal conductivity", "of": {"temperature_K": 600}, "method": {"name": "the phonons' Boltzmann equation with three-phonon, four-phonon and isotope scattering, and wave-like tunnelling between branches, on forces from r²SCAN+rVV10", "program": "The DFT code, phono3py 4.13 and FourPhonon 1.3, with our own scripts for the force constants", "known_error": "In our test of r²SCAN+rVV10 near 300 K on 14 crystals of layers or chains, and none of molecules, it was typically a factor of 1.4 from the measured value, and mostly too high."}, "notes": ["The crystal is taken as perfectly ordered, and any mixing of its elements on one kind of site, as in a solid solution, would usually lower the conductivity, and greatly if their masses differ widely.", "The conductivity is a mean over directions, for the perfect lattice as it is at 0 K, whether or not that survives to this temperature.", "The force constants were fitted to the forces in 118 randomly displaced supercells, with Born charges found by perturbation theory with r²SCAN.", "The strongest bonds set the cubic forces' share, which says little of a loosely held atom.", "The carriers' medians are weighted by the heat that each mode carries, and that of the free path needn't be the product of the other two. These medians follow whichever modes still carry the heat, so more scattering can raise them.", "Branches are counted from the lowest at each wavevector.", "The phonons' mesh has 693 wavevectors, and a listed mode's share of the heat is that of all its equivalent wavevectors together. The modes nearest Γ also stand for the longer waves that the mesh misses, so their shares, and those of the lowest frequencies, depend on the mesh. The four-phonon rates are sampled at random, so the lifetime and share of a mode that is scattered mostly that way can be far off.", "Tunnelling between branches is in the conductivity, and is left out of the shares of the heat and of the medians.", "Wavevectors q are in the reciprocal axes of the conventional cell.", "The remaining notes are on the crystal's structure and ground state.", "The gap in r²SCAN+rVV10 is typically 20 to 30% too narrow, by our tests."], "caution": "Some of these results are doubtful; see the notes after them.", "values": {"conductivity_W_per_m_K": 2.9, "conductivity_by_axis_W_per_m_K": {"a": null, "b": null, "c": 4.5}, "isotopically_pure_conductivity_W_per_m_K": 2.9, "conductivity_in_100_nm_grains_W_per_m_K": 2.8, "frequency_below_which_heat_is_carried_in_100_nm_grains_cm-1": {"50%": 274, "90%": 448}, "percent_of_heat_by_the_lowest_three_branches_in_100_nm_grains": 10, "lattice_thermal_diffusivity_mm2_per_s": 1.4, "isochoric_heat_capacity_MJ_per_m3_K": 2.06, "heat_carriers": {"median_free_path_nm": 3.3, "median_speed_km_per_s": 3.7, "median_lifetime_ps": 1.0, "percent_of_heat_capacity_that_carries_half_the_heat": 8.9}, "frequency_below_which_heat_is_carried_cm-1": {"50%": 272, "90%": 444}, "percent_of_heat_by_frequency_cm-1": {"0 to 100": 15, "100 to 200": 14, "200 to 300": 33, "300 to 400": 24, "400 to 500": 9, "500 to 600": 3, "over 600": 3}, "percent_of_heat_by_branch": {"1": 4, "2": 3, "3": 4, "4": 2, "5": 1, "6": 1, "7 to 36": 86}, "modes_that_carry_the_most_heat": [{"branch": 3, "at": "q = (0, 1/7, 1/11)", "equivalent_wavevectors": 4, "frequency_cm-1": 40, "speed_km_per_s": 4.8, "lifetime_ps": 3.8, "percent_of_heat": 0.6}, {"branch": 3, "at": "q = (0, 0, 1/11)", "equivalent_wavevectors": 2, "frequency_cm-1": 37, "speed_km_per_s": 4.9, "lifetime_ps": 5.5, "percent_of_heat": 0.5}, {"branch": 2, "at": "q = (0, 1/7, 1/11)", "equivalent_wavevectors": 4, "frequency_cm-1": 27, "speed_km_per_s": 3.4, "lifetime_ps": 5.7, "percent_of_heat": 0.4}, {"branch": 17, "at": "q = (1/9, 3/7, 3/11)", "equivalent_wavevectors": 8, "frequency_cm-1": 290, "speed_km_per_s": 5.7, "lifetime_ps": 1.2, "percent_of_heat": 0.4}, {"branch": 3, "at": "q = (0, 1/7, 0)", "equivalent_wavevectors": 2, "frequency_cm-1": 20, "speed_km_per_s": 3.3, "lifetime_ps": 8.9, "percent_of_heat": 0.3}, {"branch": 17, "at": "q = (1/9, 2/7, 3/11)", "equivalent_wavevectors": 8, "frequency_cm-1": 290, "speed_km_per_s": 5.7, "lifetime_ps": 1.2, "percent_of_heat": 0.3}, {"branch": 17, "at": "q = (1/9, 1/7, 3/11)", "equivalent_wavevectors": 8, "frequency_cm-1": 290, "speed_km_per_s": 5.7, "lifetime_ps": 1.1, "percent_of_heat": 0.3}, {"branch": 17, "at": "q = (2/9, 1/7, 4/11)", "equivalent_wavevectors": 8, "frequency_cm-1": 274, "speed_km_per_s": 5.6, "lifetime_ps": 1.2, "percent_of_heat": 0.3}], "heat_capacity_weighted_anharmonic_linewidth_percent_of_frequency": 5.8, "that_linewidth_without_four_phonon_scattering_percent": 2.8, "cubic_forces_at_classical_thermal_displacements_percent_of_harmonic": 22, "four_phonon_percent_of_heat_carrying_phonons_scattering": 28, "tunnelling_percent_of_conductivity": 11}, "structure": {"cell": {"a": 5.491, "b": 8.154, "c": 4.918}, "sites": [["Al", "4a", 0.0884, 0.0986, 0], ["O", "4a", 0.1266, 0.0405, 0.3472], ["Cl", "4a", 0.006, 0.6637, 0.3947]], "relaxed_in": "r²SCAN+rVV10", "starting_structure": "a calculated one from the Materials Cloud three-dimensional crystals database, as copied in the data set Massive Atomic Diversity"}, "ground_state": {"method": "r²SCAN+rVV10", "program": "dft", "energy_above_hull_meV_per_atom": 40, "magnetic_order": "none"}, "notes_on_the_results": {"notes": ["The lowest value by direction isn't settled, since much of it is tunnelling between modes, which this method overestimates across weakly bound layers or chains. So only the highest counts as a value.", "The conductivity would be 45% higher without four-phonon scattering, and 2% lower in the relaxation-time approximation.", "The grains' walls are taken to scatter every phonon. The conductivity in grains includes 0.31 W/(m K) of tunnelling, which was calculated again with the walls' scattering added to the modes' widths.", "Tunnelling isn't calculated again for the mean values without four-phonon scattering and with one isotope of each element, but is held at 0.31 W/(m K).", "By the fitted force constants, the lowest optical mode at Γ is 40 cm⁻¹, with 59% of its kinetic energy on Cl, 23% on O and 18% on Al; and the lowest mode of the waves that double the cell, at q = (0, 1/2, 0), is 19 cm⁻¹, moving the atoms mostly along a, with 47% of its kinetic energy on Al, 30% on O and 23% on Cl. Under 40 cm⁻¹ the fit can be off by tens of cm⁻¹, and can hide a weak instability. A mode can be low because its atoms are heavy, so these shares needn't show which atom is held most loosely.", "At 600 K its phonons are strongly damped. Heat then also shifts their frequencies, which is left out, and can change the value by a third or more.", "In its harmonic spectrum, by frozen waves, a mode at Γ or on the zone's boundary is too soft, beside the calculation's noise, to be sure of its frequency or that it's real.", "The remaining notes are on the crystal's structure and ground state.", "Another structure of this formula, one from the Materials Project in space group Pmmn, lies 35 meV per atom below the crystal."]}, "run_times": {"this_property": ["Drawing of randomly displaced supercells: 2 s on 4 vCPUs (AMD EPYC).", "r²SCAN+rVV10 single point, 100 runs: from 5 s (36 atoms, 2×2×2 k-mesh) to 22 s (60 atoms, 2×2×2 k-mesh) on 16 vCPUs, summing to 14 min.", "r²SCAN+rVV10 single point, 22 runs: from 9 s (36 atoms, 6 k-points) to 16 s (48 atoms, 4 k-points) on 4 vCPUs (AMD EPYC), summing to 4.3 min.", "r²SCAN DFPT permittivity and Born charges with their ground state (12 atoms, 54 k-points, further k-points of its own for the field's response): 11 s on 16 vCPUs (AMD EPYC).", "phono3py and FourPhonon, phonon Boltzmann transport with three-phonon scattering and randomly sampled four-phonon processes, after a fit of force constants to given forces (12 atoms, 693 three-phonon q-points): 3.9 min on 16 vCPUs (AMD EPYC).", "Together these used 5.0 vCPU-hours."]}}